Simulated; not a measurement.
{"formula": "CaAg3Ge2", "space_group": "Immm", "property": "optical response and colour of a metal", "method": {"name": "r²SCAN", "program": "dft", "known_error": "In our tests on 21 metals, its reflectance near 633 nm missed the measured one by 4 percentage points in the median, but by 19 to 28 in copper, TiN and AuAl₂, and in an earlier test by 38 in VN."}, "notes": ["The spectrum is that of independent particles, without local fields or spin–orbit coupling. The free electrons' damping isn't calculated, but taken as 0.1 eV. The transitions between bands are smeared by 0.1 eV, and their lifetimes, which would smooth peaks and dips, are left out.", "A reflectance is a flat surface's at normal incidence, and the colour is that of its mirror reflection in daylight. They and ε are means over polarisations. The film is free-standing and has that mean ε, and the sunlight is AM1.5G. The sphere is far smaller than the wavelength, and a value for a range is a mean over photon energy. The dip is the lowest clear local minimum from 390 to 750 nm, and its place is only rough.", "r²SCAN puts the filled d bands of Ag too high, so any transitions from them begin too low, in a true metal by some tenths of an eV.", "The lowest plasmon is taken as the first energy at which ε₁ rises through zero with an ε₂ under 2, or under 5 if that zero is sharp. The strongest peak of energy loss can lie far higher. Over 8 eV ε₁ often grazes zero, so the plasmon can be many eV wide, and another zero could have counted. Its energy hasn't been tested against measurement."], "structure": {"cell": {"a": 4.423, "b": 7.903, "c": 13.667}, "sites": [["Ca", "4i", 0, 0, 0.1353], ["Ag", "4g", 0, 0.3293, 0], ["Ag", "8l", 0, 0.199, 0.3257], ["Ge", "4h", 0, 0.3453, 0.5], ["Ge", "4j", 0.5, 0, 0.3132]], "relaxed_in": "r²SCAN", "starting_structure": "a calculated one from the Alexandria database"}, "values": {"unscreened_plasma_energy_of_free_electrons_eV": 4.25, "least_unscreened_plasma_energy_over_polarisations_eV": 3.52, "polarisation_of_plasmon_and_onset": "along a", "lowest_plasmon_eV": 12.12, "interband_onset_eV": null, "reflectance_percent": {"450 nm": 48, "550 nm": 43, "633 nm": 45, "650 nm": 45}, "permittivity_at_633_nm": {"ε1": 1.2, "ε2": 13}, "dip_in_reflectance": {"wavelength_nm": 720, "reflectance_percent": 41}, "interband_ε2": {"0.5 eV": 75, "0.75 eV": 33, "1 eV": 18, "1.25 eV": 15, "1.5 eV": 11, "2 eV": 13, "3 eV": 12, "5 eV": 6.3}, "colour_CIELAB": {"L*": 72, "a*": 1, "b*": -4, "C*": 4}, "sunlight_absorbed_by_an_opaque_piece_percent": 44, "daylight_through_a_10_nm_film_percent": 33, "width_of_hyperbolic_range_eV": 0.0, "absorption_of_a_small_sphere_in_water_um2_per_um3": {"400 to 700 nm": 17, "700 to 1350 nm": 9.3}, "mean_interband_ε2_from_800_to_2500_nm": 26}, "ground_state": {"method": "r²SCAN", "program": "dft", "energy_above_hull_meV_per_atom": 127, "magnetic_order": "none"}, "notes_on_the_results": {"notes": ["The free electrons' plasma energy is 4.25 eV (4.9 along a, 4.2 along b and 3.5 along c). The plasmon is given for light polarised along a, where the crystal conducts best. That polarisation's ε₁ first rises through zero at 1.73 eV, but with an ε₂ of 8.2 that is too damped to count as a plasmon. The lowest zero that is sharp, or has little loss, is the plasmon at 12.12 eV.", "Up to 8 eV, the mean ε₂ of the transitions between bands has a local peak of 15 at 2.6 eV. For light polarised along a, the ε₂ of the transitions between bands is already over 1 at 0.3 eV, the lowest energy that is looked at, so no onset is given. A clear window, in which it stays under 1 just above the plasmon, is looked for only where the plasmon lies under 5 eV.", "At 633 nm, depending on the polarisation, it reflects 39% along a, 46% along b and 49% along c, a contrast of 10 points.", "Between 0.5 and 5 eV, a small sphere of it in water absorbs with its most prominent peak at 1.62 eV, where its cross-section for each volume is 18 μm² per μm³ and ε is −3.3 + 7.9i for the polarisation that absorbs most. By 5 eV that cross-section has risen further, to 81. The sphere's plasmon needs ε₁ near −3.5 and a small ε₂.", "From 2.58 eV to 3.29 eV, ε₁ is negative for one polarisation and positive for another, and that is the widest of several such stretches. But to count as hyperbolic it has to be larger in size than ε₂ in both, and no such range is 0.05 eV wide. Within that stretch it comes nearest at 2.88 eV, where ε is −0.15 + 14i along a, −5.0 + 15i along b and 2.5 + 11i along c."]}, "run_times": {"this_property": ["r²SCAN single point with independent-particle optics (12 atoms, 240 k-points, 60-point k-mesh for the optics, 176 bands, k·p interpolation between the k-points): 2.2 min on 4 vCPUs (Intel Xeon)."]}}